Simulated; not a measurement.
{"formula": "Be2Sn2AsP3", "space_group": "C2", "property": "surface energy and band edges", "of": {"face": "(1 1 0)", "terminations": ["half a plane of As, with Sn at 0.91 Å beneath it as cut", "half a plane of As, with Be at 0.35 Å beneath it as cut"]}, "method": {"name": "r²SCAN on a slab", "program": "dft"}, "notes": ["The cut leaves half of one plane on each side, and a face that ends in a whole plane can have very different values.", "The cut breaks 3.0 Be–As (2.28 Å), 3.0 Be–P (2.20 Å), 3.0 Sn–As (2.59 Å) and 3.0 Sn–P (2.53 Å) bonds per nm², for the two new faces together.", "The slab's two sides differ, so its energy and stress are their means, and any pair of numbers is in the order of the terminations.", "The slab is bare and stoichiometric. A learned potential (PET-OMat) chose its cut.", "The values leave out spin–orbit coupling."], "caution": "Some of these results are doubtful; see the notes after them.", "values": {"mean_surface_energy_J_per_m2": null, "ionisation_energy_eV": null, "electron_affinity_eV": null}, "structure": {"cell": {"a": 12.241, "b": 5.459, "c": 5.459, "beta": 116.31}, "sites": [["Be", "4c", 0.1285, 0, 0.3872], ["Sn", "4c", 0.1259, 0.5118, 0.872], ["As", "2a", 0, 0.2001, 0], ["P", "2b", 0, 0.8081, 0.5], ["P", "4c", 0.2499, 0.2562, 0.7005]], "relaxed_in": "r²SCAN", "starting_structure": "a calculated one from the Open Quantum Materials Database", "slab": {"atoms": 80, "thickness_A": 24.4, "surface_cell": {"a": 6.7, "b": 10.24, "gamma": 102.9}}}, "ground_state": {"method": "r²SCAN", "program": "dft", "energy_above_hull_meV_per_atom": 6, "magnetic_order": "none"}, "notes_on_the_results": {"notes": ["As cut, the slab has an electric field inside, from a polar cut or from charge that passes between its sides, and it wasn't relaxed. Another termination of this face needn't have one. Such a field tilts a slab's levels, and makes its energy depend on its thickness. So its figures are unreliable, and none is given as a value.", "The remaining notes are on the crystal's structure and ground state.", "At its size, the gap in r²SCAN is typically 20 to 40% too narrow, by our tests, and can be under half the real one."], "on_the_method": {"known_error": "None applies, since it gives no value."}}, "run_times": {"this_property": ["The learned potential PET-OMat, first guess at the structure, which DFT may not use (8 atoms): 11 s on 4 vCPUs (AMD EPYC).", "The learned potential PET-OMat, screening and relaxations of candidate slabs, 5 runs (at most 128 atoms): from 63 s (1 face) to 7.2 min (15 faces) on 16 vCPUs (AMD EPYC), summing to 13 min.", "r²SCAN single point, 30 runs: from 11 s (16 atoms, 126 k-points) to 5.0 min (80 atoms, 54 k-points, cell with vacuum) on 16 vCPUs (AMD EPYC), summing to 26 min.", "r²SCAN single point, 8 runs: from 10 s (8 atoms, 60 k-points) to 64 s (24 atoms, 9 k-points, cell with vacuum) on 4 vCPUs (AMD EPYC), summing to 4.2 min.", "r²SCAN relaxation in a fixed cell, 10 runs (cell with vacuum): from 16 s (24 atoms, 9 k-points, 5 steps) to 2.2 min (80 atoms, 10 k-points, 7 steps) on 16 vCPUs (AMD EPYC), summing to 9.5 min.", "r²SCAN single point with band energies, 5 runs (cell with vacuum): from 72 s (40 atoms, 25 k-points, bands at 20 k-points) to 2.5 min (80 atoms, 18 k-points, bands at 18 k-points) on 16 vCPUs (AMD EPYC), summing to 9.4 min.", "r²SCAN single point with band energies, 2 runs (8 atoms, bands at 1 k-point): 8 s (50 k-points) and 11 s (5×5×5 k-mesh) on 4 vCPUs (AMD EPYC).", "HSE06 single point with band energies (8 atoms, 5×5×5 k-mesh, bands at 4 k-points): 34 s on 16 vCPUs (AMD EPYC).", "HSE06 single point, 5 runs (cell with vacuum): from 3.4 min (24 atoms, 9 k-points) to 39 min (48 atoms, 6 k-points) on 16 vCPUs (AMD EPYC), summing to 88 min.", "Together these used 39 vCPU-hours.", "These runs were for 8 cuts of its faces together."]}}